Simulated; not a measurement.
{"formula": "AuZn7", "space_group": "Fm-3m", "property": "Bader charges", "method": {"name": "r²SCAN, with Bader's analysis of the density", "program": "our DFT code", "known_error": "In our tests on over 100 crystals, our DFT code's and VASP's mean charges of an element differed by 0.01 e in the median, and by about 0.3 e at most, in perchlorates, where our DFT code's match a calculation with all the electrons."}, "notes": ["Sites are numbered by element in the order of the structure's list, and are given only where an element's atoms differ by 0.05 e or more.", "A Bader charge is not an oxidation state: in a salt it's usually smaller, and in an alloy it also counts how the atoms share the space.", "Our own script averages the atoms' charges, and gives any maximum of the density on a bond between two like atoms of a non-metal or metalloid to those atoms.", "Electrons between the atoms, as in an electride, count as an atom's unless the density has a maximum there.", "The values leave out spin–orbit coupling."], "values": {"mean_charges_e": {"Au": -0.86, "Zn": 0.12}, "charges_of_unlike_sites_e": {"Zn1": -0.09, "Zn2": 0.16}, "mean_basin_volumes_Å3": {"Au": 20.4, "Zn": 13.8}}, "structure": {"cell": {"a": 7.761}, "sites": [["Au", "4a", 0, 0, 0], ["Zn", "4b", 0.5, 0.5, 0.5], ["Zn", "24d", 0, 0.25, 0.25]], "relaxed_in": "r²SCAN", "starting_structure": "a calculated one from the Alexandria database"}, "ground_state": {"method": "r²SCAN", "program": "our DFT code", "energy_above_hull_meV_per_atom": 58, "magnetic_order": "none"}, "run_times": {"this_property": ["Our DFT code, r²SCAN single point with Bader charges (8 atoms, 9×9×9 k-mesh): 12 s on 4 vCPUs (AMD EPYC)."]}}